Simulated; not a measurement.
{"step": "HCl* → Cl* + H*", "covered_by": "O*, 16 in the cell, or 11.8 a nm²", "face": "Mo₃Si(110)", "about": "Part of a network of reactions for the thermal atomic layer deposition of Mo3Si on itself. The slab was cut from the crystal at rev-vdW-DF2's lattice (a = 4.891 Å), and is 6.7 Å thick, with its lowest 44% of atoms held and Si outermost. In rev-vdW-DF2 it had the lowest surface energy of 15 endings of 5 low-index faces that aren't polar, each in its smallest cell, at chemical potentials midway between those of the film's equilibria with its two neighbouring solids. In rev-vdW-DF2's tests of this slab with Cl, CO and an adatom, a finer k-mesh than the energies' moved an energy of adsorption by up to 0.008 eV (0.5%), a wider cell (where the site was the same) by 0.005 eV (0.3%), and more held layers by 0.05 eV (3.1%), where the percentages are of those energies' mean size.", "method": "Plane-wave PAW DFT in our DFT code. rev-vdW-DF2 made the structures and vibrations, from starts that learned potentials proposed, and r²SCAN+rVV10, optB88-vdW and RPBE are single points on those structures. optB88-vdW is close kin to rev-vdW-DF2, so their agreement shows little. RPBE has no dispersion, so it binds large fragments too weakly, to the slab and to each other. A star marks what is adsorbed. Energies are electronic, with no zero-point energy unless they say so. PET-MAD ran with D3 dispersion. The slab is Mo48Si24, with its lowest 32 atoms held, in a cell of 1.35 nm² by 22.5 Å, with a dipole correction. Its k-mesh is 2×2 shifted for structures and 3×3 shifted for energies, which are extrapolated from a Gaussian smearing of 0.2 eV. Each energy had a search for lower electronic states. rev-vdW-DF2's also tested for a magnet, and the other methods have spin only where it found one. In a bond or a structure the slab's atoms are marked (s) and the layer's (l), and z is from the slab's highest atom under the layer alone. Atoms count as bonded within 1.22 times the sum of their covalent radii plus 0.1 Å, and hollows of different stacking aren't told apart. Wavenumbers are with the slab held still, so by the reduced mass the stretch of a bond to one of its atoms is too low, by up to about half where that atom is much the lighter. The layer is held still too, so the stretch of a heavy atom's bond to one of its light atoms can be several times too low. The layer's copies are spectators, and whatever the equation names is added to them. Every structure has that same count, which stay whole on the slab but are arranged anew, and its energy is taken against the layer alone, as its own search arranged it, which needn't be the lowest way. What is added can squeeze the spectators into the rest of a small cell, which can cost more than on a wide face at this coverage. Only a metal atom that is added, bare or in a complex, may bond to spectators, and not if one of its ligands is their like. Any other bond to one counts as another species, and so as another step. Whether such a layer would form, or last at a process's temperature, isn't tested here. Each reactant and product is at its lowest found, in a cell of its own with the whole layer.", "the_layer_alone_in_rev-vdW-DF2": {"copies_by_their_bonds": {"O to 2 Mo and 1 Si": 14, "O to 2 Si": 2}, "it_rebuilds_the_face": "It moves atoms of the slab by up to about 1.1 Å."}, "search": "The learned potential PET-MAD began 18 scans and 40 guesses with the bonds half made, tried tops in 112 further arrangements of the spectators, and refined the lowest. DFT tried 2 of its lowest paths, and a lower one may exist. Moves between sites, of the spectators too, are taken to be faster than the step.", "known_errors": ["Against 15 barriers of small molecules on Ru, Rh, Ir and NiAl, derived from measurements (three are those of functionals that match molecular beams, one of them RPBE), the mean absolute error was 0.41 eV (46% of the mean size) in rev-vdW-DF2, 0.50 (55%) in r²SCAN+rVV10, 0.35 (39%) in optB88-vdW and 0.16 (18%) in RPBE. On average rev-vdW-DF2 put the 7 from the gas 0.56 eV (77%) too low, the 5 splittings on the surface 0.29 eV (31%) too low and the 3 recombinations 0.28 eV (22%) too high. In rev-vdW-DF2, 29 differences between them of over 0.2 eV (0.87 on average) were 58% off, and 86% had the right sign. So rev-vdW-DF2 missed our pass mark (0.2 eV and 25%, with differences under 50% off and 85% right in sign). RPBE met it. Trends between faces are barely tested. No measured case had a halogen, a precursor or a large ligand, or was on Mo or a silicide.", "That check is of clean faces. Among spectators only two values were checked, water's binding among O on Ru and CO's barrier to burning among O on Rh (with 0.44 of a layer, against the measured 0.5), and the mean absolute error was 0.18 eV (20% of the mean size) in rev-vdW-DF2, 0.33 (37%) in r²SCAN+rVV10, 0.18 (21%) in optB88-vdW and 0.27 (30%) in RPBE. These are too few for a pass.", "A lower arrangement may exist. A fragment that is no step's reactant has seldom had such a start.", "Of 161 random states and tops on covered faces, a search twice as long from another seed found one lower by over 0.1 eV for 29 (18%), by 1.12 eV at most, and only a higher one for 25. It found one for 1 of the 2 that had none.", "In 14 random cases with no spin in the narrower cells, VASP's r²SCAN+rVV10 gave the saddles' heights over their two ends within 0.008 eV of this program's on average (1.0% of their mean size), and 0.04 eV at worst."], "outcome": "The top is a saddle that was converged on DFT's forces, with a negative curvature along its mode. DFT relaxations from its two sides gave the structures before and after it. Those could stop at 0.05 eV/Å, so either may be a shelf and no true minimum.", "top_above_the_reactants_eV": {"covered": {"rev-vdW-DF2": 0.75, "r²SCAN+rVV10": 0.71, "optB88-vdW": 0.79, "RPBE": 0.64, "range": "0.15 eV, 21% of their mean size (0.08 eV without RPBE)"}, "clean": {"rev-vdW-DF2": 0.06, "r²SCAN+rVV10": 0.06, "optB88-vdW": 0.05, "RPBE": 0.01}}, "top_above_the_free_molecule_eV": {"covered": {"rev-vdW-DF2": 0.37, "r²SCAN+rVV10": 0.21, "optB88-vdW": 0.37, "RPBE": 0.74, "range": "0.53 eV, 125% of their mean size (0.16 eV without RPBE)", "signs": "agree"}, "clean": {"rev-vdW-DF2": -0.23, "r²SCAN+rVV10": -0.26, "optB88-vdW": -0.25, "RPBE": 0.13}}, "top_above_the_products_eV": {"covered": {"rev-vdW-DF2": 1.75, "r²SCAN+rVV10": 1.89, "optB88-vdW": 1.97, "RPBE": 1.67, "range": "0.30 eV, 16% of their mean size (0.22 eV without RPBE)"}, "clean": {"rev-vdW-DF2": 0.92, "r²SCAN+rVV10": 0.96, "optB88-vdW": 0.88, "RPBE": 0.74}}, "reaction_energy_eV": {"covered": {"r²SCAN+rVV10": -1.17, "optB88-vdW": -1.18, "RPBE": -1.04, "signs": "agree"}, "clean": {"rev-vdW-DF2": -0.87, "r²SCAN+rVV10": -0.9, "optB88-vdW": -0.83, "RPBE": -0.72}}, "rise_of_the_top_from_the_clean_face_eV": {"rev-vdW-DF2": 0.61, "r²SCAN+rVV10": 0.47, "optB88-vdW": 0.62, "RPBE": 0.6, "range": "0.15 eV, 26% of their mean size (0.15 eV without RPBE)", "signs": "agree"}, "rates": {"about": "By transition-state theory, at kT/h over the highest in free energy of the top and the two sides, with no tunnelling, diffusion or count of equivalent paths. Where two fragments meet, a constant is per site, and is to be multiplied by both coverages. The adsorbate's atoms vibrate harmonically on a rigid slab, with imaginary modes and those under 50 cm⁻¹ raised to that, which understates the entropy of what is loosely bound. They leave out the layer's own vibrations and the entropy of its arrangements.", "°C": [200, 300, 400], "forward": {"rev-vdW-DF2_zero_point_change_to_the_top_eV": -0.1, "rev-vdW-DF2_prefactor_over_the_top_at_300_°C_per_s": "3.2e+12", "log10_rate_constant_per_s": {"rev-vdW-DF2": [5.6, 6.9, 7.7], "r²SCAN+rVV10": [5.9, 7.1, 8.0], "optB88-vdW": [5.1, 6.5, 7.4], "RPBE": [6.7, 7.8, 8.5], "range": [1.6, 1.3, 1.1], "range_without_RPBE": [0.8, 0.6, 0.6]}}, "backward": {"rev-vdW-DF2_zero_point_change_to_the_top_eV": -0.1, "rev-vdW-DF2_prefactor_over_the_top_at_300_°C_per_s": "2.0e+13", "log10_rate_constant_per_s": {"rev-vdW-DF2": [-4.3, -1.2, 1.0], "r²SCAN+rVV10": [-5.8, -2.4, 0.0], "optB88-vdW": [-6.7, -3.2, -0.7], "RPBE": [-3.5, -0.5, 1.6], "range": [3.2, 2.7, 2.3], "range_without_RPBE": [2.4, 2.0, 1.7]}}, "from_the_gas": {"about": "Of an ideal gas that is trapped at every collision, and then either leaves or takes this step, on 15 sites a nm². It assumes a free way to where the path begins, which may be a ready hole in the layer, so the real chance may be orders of magnitude lower.", "collisions_per_site_and_s_at_10_Pa": [13000.0, 12000.0, 11000.0], "log10_chance_per_collision_if_the_way_in_is_free": {"rev-vdW-DF2": [-5.7, -5.0, -4.5], "r²SCAN+rVV10": [-4.0, -3.6, -3.3], "optB88-vdW": [-5.6, -5.0, -4.5], "RPBE": [-9.6, -8.2, -7.2], "range": [5.6, 4.6, 3.9], "range_without_RPBE": [1.7, 1.4, 1.2]}}}, "in_rev-vdW-DF2": {"apart": {"HCl*": "no bond to the slab", "Cl*": "Cl to 1 Si", "H*": "H to 1 Si"}, "along_the_path": {"before": {"eV_against_the_top_on_the_structures_mesh": -0.69, "parting_Cl1–H2_Å": 1.32, "bonded": "no bond to the slab"}, "top": {"eV_against_the_top_on_the_structures_mesh": 0.0, "parting_Cl1–H2_Å": 1.56, "bonded": "Cl to 1 Si; H to 1 Si"}, "after": {"eV_against_the_top_on_the_structures_mesh": -1.0, "parting_Cl1–H2_Å": 2.57, "bonded": "Cl to 1 Si; H to 1 Mo and 1 Si"}}, "at_the_top": {"bonds_to_the_slab_Å": {"Cl1–Si(s)": [2.4], "H2–Si(s)": [1.85]}, "own_bonds_Å": {"Cl1–H2": 1.56}, "bader_charge_e": -0.29, "bader_charges_e": {"Cl1": -0.37, "H2": 0.08}, "work_function_eV": {"the_layer_alone": 5.89, "with_it": 5.96}, "wavenumbers_cm-1": "950i 75 89 208 503 1115", "to_the_nearest_spectators_Å": ["H2–O(l) 2.62", "H2–O(l) 2.89", "Cl1–O(l) 3.30"], "structure_Å": "Cl1 0.00 0.00 1.82; H2 0.56 -0.94 0.72; Si(s) -0.56 -0.12 -0.51; O(l) -0.74 -3.17 0.28; O(l) 2.08 -3.35 0.23; O(l) 2.29 1.34 -0.14"}}, "notes": ["On the clean face, the saddle's mode hardly changes the reacting Cl–H distance, so it's mainly another motion, such as a turn, a slide or an approach to the slab."], "doubts": ["Some of these results are doubtful; see the notes after them."], "notes_on_the_results": {"doubts": ["HCl*, with the layer, moves an atom of the slab by about 1.12 Å, so it doesn't simply lie on the face as that was cut.", "In rev-vdW-DF2 2 of 5 starts of HCl* didn't stay as they were. The lowest of those became Cl* + H*, 0.67 eV below the given state, which may be short-lived.", "Cl*, with the layer, moves an atom of the slab by about 1.52 Å, so it doesn't simply lie on the face as that was cut.", "H*, with the layer, moves an atom of the slab by about 1.11 Å, so it doesn't simply lie on the face as that was cut.", "The top, with the layer, moves an atom of the slab by about 1.31 Å, so it doesn't simply lie on the face as that was cut."]}, "run_times": ["a search for a fragment's layers with the learned potential PET-MAD (104 atoms): 3,660 s on 16 vCPUs (AMD EPYC).", "anneals by molecular dynamics, and relaxations with a learned potential, and not DFT (88 atoms): 90 s on one shared H100.", "relaxations with a learned potential, and not DFT (88 atoms): 2 s on one shared H100.", "rev-vdW-DF2 relaxation of a slab in our DFT code, 5 runs (88 atoms): 62 to 254 s each on 16 vCPUs (AMD EPYC, Intel Xeon).", "rev-vdW-DF2 single point on a slab in our DFT code, with a search for lower electronic states, 3 runs (88 to 90 atoms): 33 to 503 s each on 16 vCPUs (AMD EPYC).", "a search for a fragment's poses with the learned potential PET-MAD (74 atoms): 133 s on 16 vCPUs (AMD EPYC).", "a search for a step's saddles with the learned potential PET-MAD, 2 runs (74 to 90 atoms): 1,047 to 2,111 s each on 16 vCPUs (AMD EPYC).", "a search for a fragment's poses among spectators with the learned potential PET-MAD (90 atoms): 570 s on 16 vCPUs (AMD EPYC).", "rev-vdW-DF2 search for a saddle and its ends in our DFT code, with the learned potential PET-MAD choosing the steps (90 atoms): 829 s on 16 vCPUs (AMD EPYC).", "r²SCAN+rVV10 single point on a slab in our DFT code, with a search for lower electronic states, 2 runs (88 to 90 atoms): 145 to 220 s each on 16 vCPUs (AMD EPYC).", "optB88-vdW single point on a slab in our DFT code, with a search for lower electronic states, 2 runs (88 to 90 atoms): 63 to 70 s each on 16 vCPUs (AMD EPYC, Intel Xeon).", "RPBE single point on a slab in our DFT code, with a search for lower electronic states, 2 runs (88 to 90 atoms): 52 to 64 s each on 16 vCPUs (AMD EPYC).", "rev-vdW-DF2 force constants of an adsorbate by finite differences in our DFT code (90 atoms): 204 s on 16 vCPUs (AMD EPYC)."]}